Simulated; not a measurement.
{"formula": "La5Sn3Br", "space_group": "P6_3/mcm", "property": "relaxed structure and formation energy", "method": {"name": "r²SCAN", "program": "dft", "known_error": "On alloys and other crystals with few anions or none in our tests, it missed measured formation enthalpies by 0.05 eV per atom and volumes by 1.5% on average. Its competing phases and elements may have used one too. Put on one zero, their energies agreed within 0.13 meV per atom in nine of ten, but about one magnetic run in fifty ended in another state."}, "notes": ["A learned potential took the relaxation's first steps, and DFT finished it. No distortion of lower symmetry was looked for, except any that an order of spins or orbitals brings, so the crystal may be unstable against one.", "The values with spin–orbit coupling rest on a further run, with no atom moved and the spins started along c. All the others leave it out.", "The hull is built from a list of measured and predicted phases of these elements, in the same method. Most of those were relaxed by a learned potential and then loosely by DFT, which in a few left the potential's cell as it was.", "The states at the Fermi level are averaged over about 0.1 eV.", "A label such as La1 counts that element's sites, in the structure's order.", "Our list of phases has no other structure of this formula, so none was compared.", "r²SCAN can give a metal moments that are too large, or that the real one lacks, and can choose the wrong order."], "values": {"formation_energy_eV_per_atom": -1.145, "energy_above_hull_meV_per_atom": 0, "cohesive_energy_eV_per_atom": 4.56, "band_gap_eV": 0.0, "states_at_fermi_level_per_eV_per_atom": 0.41, "unenhanced_sommerfeld_coefficient_mJ_per_K2_per_mol_of_atoms": 0.98, "density_g_per_cm3": 6.53, "volume_Å3_per_atom": 31.95, "magnetic_order": "ferromagnetic", "kind_of_order_is_decided_in_this_method": true, "net_moment_μB_per_formula_unit": 1.99, "formation_energy_with_spin_orbit_eV_per_atom": -1.147, "band_gap_with_spin_orbit_eV": 0.0, "states_at_fermi_level_with_spin_orbit_per_eV_per_atom": 0.43, "dimensions_of_bonding": 3, "is_polar": false, "nearest_neighbours_Å": {"La–Br": 3.16, "La–Sn": 3.33}, "neighbours": {"La1": "6 Sn at 3.49 Å and 8 La (2 at 3.52 and 6 at 3.99 Å)", "La2": "2 Br at 3.16 Å, 5 Sn (2 at 3.33, 1 at 3.34 and 2 at 3.70 Å) and 4 La at 3.99 Å", "Sn": "9 La at 3.33 to 3.70 Å", "Br": "6 La at 3.16 Å [BrLa₆ octahedron]"}, "lowest_mixture_of_other_formulas": [{"formula": "La5Sn3", "space_group": "I4/mcm", "share_of_atoms": 0.395, "formation_energy_eV_per_atom": -0.832, "structure_is_from": "the Materials Project"}, {"formula": "La4Sn3", "space_group": "I-43d", "share_of_atoms": 0.346, "formation_energy_eV_per_atom": -0.931, "structure_is_by_analogy": true}, {"formula": "La3SnBr3", "space_group": "I4_132", "share_of_atoms": 0.259, "formation_energy_eV_per_atom": -1.662, "structure_is_by_analogy": true}], "energy_above_that_mixture_meV_per_atom": -64}, "measured": ["Measured at an unlisted temperature: a = 9.637 Å and c = 6.931 Å (Zheng et al., Journal of Alloys and Compounds 347, 79, 2002; COD 1532438). The relaxed volume is 3.1% larger. In the measured cell, the relaxed fractional coordinates put every atom within 0.02 Å of its measured place.", "Measured: volume 30.97 Å³/atom (diffraction)."], "structure": {"cell": {"a": 9.71, "c": 7.042}, "sites": [["La", "4d", "1/3", "2/3", 0], ["La", "6g", 0.2698, 0, 0.25], ["Sn", "6g", 0.6138, 0, 0.25], ["Br", "2b", 0, 0, 0]], "relaxed_in": "r²SCAN", "before_relaxation": {"source": "a measured one from the Crystallography Open Database", "space_group": "P6_3/mcm", "cell": {"a": 9.637, "c": 6.931}, "sites": [["La", "4d", "1/3", "2/3", 0], ["La", "6g", 0.2678, 0, 0.25], ["Sn", "6g", 0.6137, 0, 0.25], ["Br", "2b", 0, 0, 0]]}}, "notes_on_the_results": {"notes": ["The formation energy is relative to double hcp La, grey Sn and solid Br₂.", "The relaxed crystal is itself among the listed phases, one from the Materials Project, and the Materials Project or the COD lists a sample in its space group."]}, "run_times": {"relaxation_and_ground_state": ["r²SCAN single point, 2 runs (18 atoms): 20 s (96 k-points, light settings) and 43 s (36 k-points, spin-polarised) on 4 vCPUs (AMD EPYC).", "r²SCAN single point, 12 runs (spin-polarised): from 17 s (18 atoms, 96 k-points, light settings) to 1.7 min (36 atoms, 48 k-points, light settings) on 16 vCPUs (AMD EPYC), summing to 10 min.", "r²SCAN relaxation, 2 runs (spin-polarised): 36 s (18 atoms, 96 k-points, 5 steps) and 69 s (36 atoms, 40 k-points, 4 steps) on 16 vCPUs (AMD EPYC).", "r²SCAN single point, 2 runs (18 atoms, 96 k-points, spin-polarised, light settings): 86 s to 1.9 min each on 16 vCPUs (AMD EPYC).", "r²SCAN single point with band energies (18 atoms, 175 k-points, bands at 68 k-points, spin-polarised): 62 s on 16 vCPUs (AMD EPYC).", "r²SCAN single point with density of states (18 atoms, 36 k-points, 288-point k-mesh for the density of states, spin-polarised): 30 s on 16 vCPUs (AMD EPYC).", "r²SCAN+SOC single point with density of states (18 atoms, 36 k-points, 288-point k-mesh for the density of states): 8.7 min on 16 vCPUs (AMD EPYC).", "Together these used 6.9 vCPU-hours."]}}